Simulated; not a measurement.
{"formula": "YSb", "space_group": "Fm-3m", "property": "a first look at the mean thermal expansion and, from orthorhombic up, each axis's", "method": {"name": "quasi-harmonic phonons in a learned potential, starting from the crystal as relaxed in r²SCAN+rVV10", "program": "the learned potential PET-MAD", "settings": {"potential": "PET-MAD"}, "run_in": "PET-MAD", "by_quantity": ["bulk modulus: PET-MAD, Reuss's bound at 300 K, on a structure that the potential relaxed and DFT didn't", "Grüneisen parameter, linear thermal expansion: PET-MAD, quasi-harmonic to first order, on a structure that the potential relaxed and DFT didn't, at 300 K", "heat capacity: PET-MAD, quasi-harmonic to first order, at constant pressure, on a structure that the potential relaxed and DFT didn't, at 300 K", "mean linear thermal expansion: PET-MAD, quasi-harmonic to first order, on a structure that the potential relaxed and DFT didn't"], "in_general": "The potential, not DFT, relaxes the crystal, whose phonons are calculated with it pulled and pushed. Grüneisen's relation gives the expansion, at the volume of 0 K. A potential's phonons can change erratically with strain. Which axis expands most is often wrong. The potential gives the forces and stresses. Our own scripts relax the crystal and take its compliance and force constants by finite differences, phonopy interpolates those, and the scripts sum over the modes.", "caveats": ["This first-order formula was chosen here over the full quasi-harmonic one because it matched measured expansions better, and this crystal may have been among those compared."]}, "structure": {"cell": {"a": 6.184}, "sites": [["Y", "4a", 0, 0, 0], ["Sb", "4b", 0.5, 0.5, 0.5]], "relaxed_in": "r²SCAN+rVV10", "starting_structure": "a measured one from the Crystallography Open Database"}, "values": {"mean_linear_thermal_expansion_at_300_K_by_a_learned_potential_in_10⁻⁶/K": 13.8, "mean_linear_thermal_expansion_from_300_to_1000_K_by_a_learned_potential_in_10⁻⁶/K": 14.1, "mean_Grüneisen_parameter_at_300_K_by_a_learned_potential": 1.79, "thermal_pressure_coefficient_at_300_K_by_a_learned_potential_in_MPa/K": 2.41, "Reuss_bulk_modulus_at_300_K_by_a_learned_potential_in_GPa": "56.6 (and 58.5 at 0 K without vibrations)", "heat_capacity_at_constant_pressure_at_300_K_by_a_learned_potential_in_J/(K·mol_of_atoms)": 24.8, "thermal_expansion_along_a_at_300_K_by_a_learned_potential_in_10⁻⁶/K": 13.8, "thermal_expansion_along_b_at_300_K_by_a_learned_potential_in_10⁻⁶/K": 13.8, "thermal_expansion_along_c_at_300_K_by_a_learned_potential_in_10⁻⁶/K": 13.8}, "notes_on_the_results": {"notes": ["Thermal expansion, quasi-harmonic to first order, in the learned potential PET-MAD, which learned r²SCAN. The potential itself relaxed the crystal, to 29.82 Å³ per atom, and every value here is for that structure, which DFT didn't relax. The phonons are on a dense mesh, with the crystal pulled and pushed a little. It leaves out electrons, spins, defects, melting and other changes of phase, and any anharmonicity beyond the modes' shift with strain.", "At 300 K the mean linear coefficient is 13.8 × 10⁻⁶/K. The mean coefficient is 11.0 at 100 K, 13.3 at 200 K, 14.0 at 400 K, 14.1 at 500 K, 14.2 at 700 K and 14.2 at 1000 K, and averages 14.1 from 300 to 1000 K. The modes and the stiffness are kept as at 0 K, so a real crystal's coefficient usually rises further when hot.", "At 300 K the coefficient is the mean Grüneisen parameter, 1.79, times the heat capacity, 1.35 J/(K cm³), over three times the bulk modulus, 58.0 GPa by Reuss's bound, all at the volume that zero-point motion gives at 0 K. The first two multiply to the thermal pressure coefficient, by which the pressure rises at fixed volume: 2.41 MPa/K.", "The lowest third of the modes, at 69 cm⁻¹ on average and with 52% of their kinetic energy on Sb, have a Grüneisen parameter of 1.44, and add 3.8 × 10⁻⁶/K to the mean coefficient. For the middle third (121 cm⁻¹, 58% on Sb) those are 1.87 and 4.8, and for the highest (155 cm⁻¹, 59% on Y) 2.06 and 5.2.", "Zero-point motion changes the static crystal's volume by +0.37%, and warming to 300 K by a further +0.95%. That takes the bulk modulus from the static crystal's 58.5 GPa to 56.6. The heat capacity at 300 K is 24.3 J/(K·mol of atoms) at constant volume, and 24.8 at constant pressure."]}, "run_times": {"this_calculation": ["The learned potential PET-MAD, relaxation (2 atoms): 13 s on 4 vCPUs (AMD EPYC).", "The learned potential PET-MAD, relaxation, and quasi-harmonic phonons in supercells (2-atom unit cell): 36 s on 4 vCPUs (AMD EPYC).", "Together these used 3.3 vCPU-minutes."]}}